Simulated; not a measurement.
{"formula": "K2HgCl2F2", "space_group": "Pbam", "property": "relaxed structure and formation energy", "method": {"name": "r²SCAN", "program": "dft", "known_error": "On oxides and halides in our tests, it missed measured formation enthalpies by 0.07 eV per atom and volumes by 1% on average. Its competing phases and elements may have used any of our builds. Put on one zero, their energies agreed within 0.13 meV per atom in nine of ten, but about one magnetic run in fifty ended in another state."}, "notes": ["A learned potential took the relaxation's first steps, and DFT finished it. No distortion of lower symmetry was looked for, except any that an order of spins or orbitals brings, so the crystal may be unstable against one.", "The values with spin–orbit coupling rest on a further run, with no atom moved. All the others leave it out.", "The hull is built from a list of measured and predicted phases of these elements, in the same method. Most of those were relaxed by a learned potential and then loosely by DFT, which in a few left the potential's cell as it was.", "The formation energy is relative to bcc K, solid Hg, Cl₂ molecules and F₂ molecules.", "The gap of a halide in r²SCAN is typically 25 to 35% too narrow, by our tests."], "values": {"formation_energy_eV_per_atom": -2.029, "energy_above_hull_meV_per_atom": 6, "cohesive_energy_eV_per_atom": 2.96, "band_gap_eV": 3.06, "gap_is_direct": true, "least_direct_gap_eV": 3.06, "density_g_per_cm3": 4.06, "volume_Å3_per_atom": 22.65, "magnetic_order": "none", "formation_energy_with_spin_orbit_eV_per_atom": -2.023, "band_gap_with_spin_orbit_eV": 3.02, "least_direct_gap_with_spin_orbit_eV": 3.02, "dimensions_of_bonding": 3, "is_polar": false, "nearest_neighbours_Å": {"Hg–F": 2.35, "Hg–Cl": 2.66, "K–F": 2.73}, "neighbours": {"K": "4 F (2 at 2.73 and 2 at 2.74 Å) and 3 Cl (1 at 3.10, 1 at 3.15 and 1 at 3.23 Å)", "Hg": "2 F at 2.35 Å (180° apart) and 4 Cl at 2.66 Å [HgF₂Cl₄ octahedron]", "Cl": "2 Hg at 2.66 Å (91° apart) and 3 K (1 at 3.10, 1 at 3.15 and 1 at 3.23 Å)", "F": "1 Hg at 2.35 Å and 4 K (2 at 2.73 and 2 at 2.74 Å)"}, "shortest_distances_of_other_pairs_Å": {"K–K": 3.65, "Hg–Hg": 3.78}, "lowest_mixture_of_other_formulas": [{"formula": "KHgCl3", "space_group": "Pnma", "share_of_atoms": 0.476, "formation_energy_eV_per_atom": -1.399, "structure_is_by_analogy": true}, {"formula": "K2HgF4", "space_group": "Pbam", "share_of_atoms": 0.333, "formation_energy_eV_per_atom": -2.409, "structure_is_by_analogy": true}, {"formula": "KF", "space_group": "Fm-3m", "share_of_atoms": 0.191, "formation_energy_eV_per_atom": -2.929, "structure_is_from": "the Materials Project"}], "energy_above_that_mixture_meV_per_atom": -2}, "structure": {"cell": {"a": 7.023, "b": 11.944, "c": 3.78}, "sites": [["K", "4g", 0.1202, 0.2915, 0], ["Hg", "2b", 0, 0, 0.5], ["Cl", "4g", 0.2448, 0.5445, 0], ["F", "4h", 0.0995, 0.8118, 0.5]], "relaxed_in": "r²SCAN", "before_relaxation": {"source": "a calculated one, made by putting other elements into a structure from the Materials Project or the Crystallography Open Database and relaxing it with the learned potential PET-OMat", "space_group": "Pbam", "cell": {"a": 7.187, "b": 12.146, "c": 3.835}, "sites": [["K", "4g", 0.1221, 0.2902, 0], ["Hg", "2b", 0, 0, 0.5], ["Cl", "4g", 0.2483, 0.5422, 0], ["F", "4h", 0.0983, 0.8093, 0.5]]}}, "notes_on_the_results": {"notes": ["Through its 4 Cl and 2 F, Hg shares edges with 2 Hg. That count leaves out K.", "The crystal lies 6 meV per atom above another structure of this formula, one from Alexandria in space group I4/mmm. That structure has a formation energy of −2.035 eV per atom and 23.3 Å³ per atom, and is listed with 7 atoms in its primitive cell. On its own mesh of k-points, that structure's gap is 2.7 eV in r²SCAN.", "No moments survive from a start with parallel spins.", "The band gap is direct, at Γ."]}, "run_times": {"relaxation_and_ground_state": ["The learned potential PET-MAD, first guess at the structure, which DFT may not use (14 atoms): 12 s on 4 vCPUs (AMD EPYC).", "r²SCAN single point, 3 runs (14 atoms): from 9 s (30 k-points, spin-polarised) to 15 s (24 k-points) on 4 vCPUs, summing to 36 s.", "r²SCAN relaxation (14 atoms, 30 k-points, 4 steps): 17 s on 4 vCPUs (Intel Xeon).", "r²SCAN single point with band energies (14 atoms, 30 k-points, bands at 70 k-points): 13 s on 16 vCPUs (Intel Xeon).", "r²SCAN single point with band energies (14 atoms, 30 k-points, bands at 16 k-points): 7 s on 4 vCPUs (AMD EPYC).", "r²SCAN+SOC single point with band energies (14 atoms, 24 k-points, bands at 11 k-points): 7 s on 16 vCPUs (AMD EPYC).", "Together these used 10 vCPU-minutes."]}}